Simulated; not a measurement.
{"film": "amorphous In–Ga oxide (In:Ga = 1:5)", "defect": "one added H", "method": "Plane-wave PAW DFT in VASP 6.6.1, with the potentials In_d, Ga_d_GW, Zn, O and H, at 450 eV, in a periodic amorphous cell of about 72 metal atoms, made self-consistent at the one k-point (¼, ¼, ¼). Each run begins with a rough one in PBEsol, which in a charged cell gives a BRMIX warning, as it starts from neutral atoms. Every run is a single point at a structure that r²SCAN relaxed in our DFT code, in a cell that a learned potential had quenched. A defect's structure is a minimum from a search about one site. It needn't be the lowest there, nor its charge the stable one. The cell has one defect for about 100 O, and a uniform background cancels any charge. Its O are matched to the perfect film's by the least movement, which also names any vacant site, and a distance from the defect is from the nearest of that site and its H. r²SCAN and LAK are meta-GGAs, and HSE06 is a screened hybrid. A quadrupole coupling, as NMR sees it, is C_Q = eQV_zz/h, where V_zz is the largest principal value in size of the electric field gradient at the nucleus, with the atoms at rest and no spin. η is that tensor's asymmetry, from 0 to 1, and near 1 the sign of C_Q means little. Q is 2.85783 for ²H, −25.58 for ¹⁷O, 772 for ¹¹⁵In, 107 for ⁷¹Ga and 122 for ⁶⁷Zn, in mb (Pyykkö, Mol. Phys. 116, 1328, 2018), the last good to 8%. The cores are frozen, so their polarisation is left out. The atoms described are any H, any hydroxyl's O, the nearest metal to any H on metal and, where electrons are trapped, the nearby metal or pair of metals whose spheres gain most s electrons in r²SCAN. Beside an H, those must also match the metals that hold the electrons in our DFT code. If that leaves no O or no metal, the most changed one is added, which is that within 4 Å whose 1s level the defect moves most, up or down. In, Ga and Zn count as bonded to O within 2.65, 2.35 and 2.5 Å, and to H within 2.45, 2.2 and 2.25, and H to O within 1.3.", "film's_making": "The film is modelled by 8 cubic, periodic and stoichiometric cells of 180 atoms, with no surface and no hydrogen of their own. A learned potential cooled each from a melt, at 10 K/ps from 1,900 to 700 K, at no pressure. r²SCAN relaxed the cells to zero pressure, though a cube keeps a shear stress of about 1 GPa, and aged them: it put a vacancy (neutral, and +2) or a proton at each O, or a hydride beside each metal atom, relaxed, undid that and relaxed again, and kept any form that was over 0.04 eV lower with no O–O or metal–metal bond. A wider search can still find lower ones. A sputtered or ALD film isn't made so, and its structure may differ.", "known_errors": "Against PySCF's r²SCAN with all electrons in 11 small molecules, the gradients at In, Ga and Zn were on average 10 to 12% too small with the usual potentials, and 2 to 4% with semicore ones, which free the next s and p shells. With either they were about 4% too small at O, and 3% too large at H. In four cells of amorphous InGaZnO₄, semicore potentials raised In's by 10%, Ga's by 9% and Zn's by 4%. No value here is corrected for that. In five defects' cells with the usual potentials, a cutoff of 600 eV or four k-points moved an element's in r²SCAN by under 1% on average. No larger cell was tried, and no second code has repeated a film.", "lab_check": "Against seven measured couplings of Zn, Ga and O in crystalline oxides and hydroxides, r²SCAN's median miss was 20%, which misses our bar of 15%, LAK's 20% and HSE06's 18%. r²SCAN's were 20 to 26% too small at three Ga, 43% at the one Zn, and up to 17% too large at three O. With semicore potentials, which we tried afterwards, its median miss was 18%. We found none at In or H, or in a film.", "series": "Quadrupole couplings: added H atoms in amorphous In–Ga oxide (In:Ga = 1:5)", "cell": {"name": "cell 5, site 147", "atoms_with_no_defect": "In12 Ga60 O108", "side_Å": 12.96, "film's_density_g/cm³": 5.5}, "charge": "−1", "hydrogen_is": "H on metal", "atoms_within_4_Å_of_the_defect_or_described_below,_by_their_numbers_in_this_cell,_xyz_in_Å": "H 180: 0.00 0.00 0.00; Ga 43: 0.59 -0.29 -1.42; In 10: -1.85 -0.92 0.29; O 97: 1.87 -0.74 1.55; O 177: -0.91 -0.93 2.20; O 93: -1.24 -1.60 -1.57; O 147: 2.09 0.98 -1.13; O 98: -2.32 1.16 -0.25; O 72: 0.04 2.71 0.12; O 85: 1.29 -1.96 -1.78; Ga 68: 0.62 -0.03 2.93; O 127: -0.06 0.37 -3.00; Ga 36: 2.99 0.38 0.44; Ga 62: 1.34 2.70 -1.23; O 129: -0.09 1.71 2.81; Ga 42: -1.91 2.86 0.51; O 130: 2.73 1.83 1.62; Ga 65: 0.61 3.14 1.86; Ga 48: 2.44 -2.49 1.64; Ga 30: -0.25 -3.12 -2.28; Ga 18: -1.65 -0.85 -3.40; O 79: -2.24 -3.07 1.19", "about_this_form": ["This form came from a search for H on metal, which usually isn't the lowest at this charge: in r²SCAN a hydroxyl beside a metal–metal bond is often lower."], "nuclei": [{"nucleus": "²H of atom 180", "is": "an H on metal", "neighbours_(and_how_many_O_each_metal_has)": "Ga at 1.57 Å (4 O), In at 2.08 Å (5 O); nearest O at 2.54 and 2.56 Å", "C_Q_MHz": {"r²SCAN": 0.073, "LAK": 0.076, "HSE06": 0.074}, "η": {"r²SCAN": 0.41, "LAK": 0.41, "HSE06": 0.41}}, {"nucleus": "¹⁷O of atom 93", "is": "the most changed O within 4 Å", "neighbours_(and_how_many_O_each_metal_has)": "Ga at 1.95 Å (5 O), Ga at 2.01 Å (6 O), In at 2.07 Å (5 O), Ga at 2.26 Å (4 O)", "from_the_defect_Å": 2.57, "in_the_perfect_film": "Ga at 1.88 Å (4 O), Ga at 1.95 Å (5 O), In at 2.07 Å (6 O)", "moved_from_there_Å": 1.14, "in_the_perfect_film_in_r²SCAN": {"C_Q_MHz": 5.32, "η": 0.27}, "C_Q_MHz": {"r²SCAN": 4.04, "LAK": 3.82, "HSE06": 4.16}, "η": {"r²SCAN": 0.82, "LAK": 0.8, "HSE06": 0.85}}, {"nucleus": "⁷¹Ga of atom 43", "is": "the nearest metal to an H on metal", "neighbours": "O at 1.83, 1.84, 1.99 and 2.26 Å; H at 1.57 Å; nearest metal In at 3.05 Å", "from_the_defect_Å": 1.57, "in_the_perfect_film": "O at 1.82, 1.85, 1.85 and 1.88 Å; nearest metal Ga at 2.88 Å", "moved_from_there_Å": 0.42, "in_the_perfect_film_in_r²SCAN": {"C_Q_MHz": 15.4, "η": 0.72}, "C_Q_MHz": {"r²SCAN": -24.7, "LAK": -24.7, "HSE06": -25.1}, "η": {"r²SCAN": 0.93, "LAK": 0.95, "HSE06": 0.95}}], "other_atoms_within_4_Å": {"columns": "the atom (and its neighbours), its distance from the defect in Å, C_Q in MHz in the perfect film in r²SCAN, the same here in r²SCAN, LAK and HSE06, and η here in r²SCAN", "rows": ["In 10 (5 O and 1 H, was 6 O) 2.08 -256 -207 -204 -218 0.63", "O 97 (Ga3) 2.54 5.57 5.87 5.56 6.00 0.24", "O 177 (InGa2) 2.55 5.30 5.18 4.70 5.44 0.35", "O 147 (Ga3) 2.57 6.24 4.17 4.01 4.28 0.59", "O 98 (InGa2) 2.61 4.64 4.04 3.81 4.19 0.20", "O 72 (Ga3) 2.71 5.57 5.77 5.40 5.95 0.17", "O 85 (Ga3) 2.94 2.57 5.21 4.76 5.45 0.16", "Ga 68 (5 O) 2.99 12.8 12.2 12.2 12.5 0.37", "O 127 (Ga3) 3.02 4.70 4.83 4.53 4.99 0.75", "Ga 36 (5 O) 3.05 18.6 23.2 23.4 23.9 0.69", "Ga 62 (5 O) 3.26 8.9 -10.2 -10.4 -10.5 0.86", "O 129 (InGa2) 3.29 6.22 6.31 5.90 6.54 0.36", "Ga 42 (5 O) 3.48 -12.1 -15.4 -15.5 -15.8 0.44", "O 130 (Ga3) 3.66 2.99 2.64 2.53 2.72 0.91", "Ga 65 (4 O) 3.70 29.3 29.0 29.3 29.9 0.87", "Ga 48 (4 O) 3.86 10.7 10.2 10.2 10.7 0.36", "Ga 30 (5 O) 3.87 -11.8 13.5 13.6 13.9 0.82", "Ga 18 (6 O, was 5 O) 3.88 10.1 -4.3 -4.3 -4.4 0.93", "O 79 (In3Ga) 3.98 -3.62 -3.76 -3.48 -3.89 0.38"]}, "run_times": ["r²SCAN ground state, with core levels and field gradients, in VASP, 2 runs (180 to 181 atoms): 736 to 813 s each on 16 vCPUs (AMD EPYC, Intel Xeon).", "LAK ground state, with core levels and field gradients, in VASP (181 atoms): 1,099 s on 16 vCPUs (AMD EPYC).", "HSE06 ground state, with core levels and field gradients, in VASP (181 atoms): 2,900 s on 16 vCPUs (Intel Xeon)."]}